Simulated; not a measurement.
{"formula": "Rb2Sr(SeO3)2", "space_group": "R-3m", "property": "band gap", "method": {"name": "HSE06, without phonons or spin–orbit coupling, but for the values that name the coupling", "program": "dft", "known_error": "In our tests on crystals other than halides to which it gave 4 to 6 eV, HSE06 missed 14 measured band gaps by 0.4 eV on average, nearly always too narrow, and 28 edges of absorption by as much, either way."}, "notes": ["HSE06's band edges were sought on its k-mesh, at points where the ground state's bands lie at or near their edges, and where its own levels pointed to a narrower gap. So a place that symmetry doesn't fix is usually taken from those bands, and is only rough.", "Coordinates of k are in the reciprocal axes of the conventional cell."], "structure": {"cell": {"a": 5.963, "c": 20.202}, "sites": [["Rb", "6c", 0, 0, 0.1977], ["Sr", "3a", 0, 0, 0], ["Se", "6c", 0, 0, 0.3808], ["O", "18h", 0.1499, 0.8501, 0.585]], "relaxed_in": "r²SCAN", "starting_structure": "a calculated one, made by putting other elements into a structure from the Materials Project or the Crystallography Open Database and relaxing it with the learned potential PET-OMat"}, "values": {"band_gap_eV": 5.72, "gap_type": "indirect", "valence_top_at": "zone-boundary point k = (0, 0.5, 1)", "conduction_bottom_at": "near k = (0.29, 0.29, 0)", "least_direct_gap_eV": 5.78, "least_direct_gap_at": "near k = (0.32, 0.35, 0.25)", "band_gap_with_spin_orbit_eV": 5.72}, "ground_state": {"method": "r²SCAN", "program": "dft", "energy_above_hull_meV_per_atom": 8, "band_gap_eV": 4.78, "magnetic_order": "none"}, "notes_on_the_results": {"notes": ["Spin–orbit coupling doesn't change the gap in r²SCAN on this structure, and so is taken not to change HSE06's."]}, "run_times": {"this_property": ["HSE06 single point with band energies (11 atoms, 25 k-points, bands at 5 k-points): 8 s on 16 vCPUs (AMD EPYC).", "r²SCAN+SOC single point with band energies (11 atoms, 4×4×4 k-mesh, with a search for the band edges over many further k-points): 7 s on 16 vCPUs (Intel Xeon).", "Together these used 4.0 vCPU-minutes.", "Of these, the runs added for a study of the band edges with spin–orbit coupling (methods run: r²SCAN+SOC) used 1.9 vCPU-minutes.", "A calculation may also rest on runs that weren't added for it."]}}